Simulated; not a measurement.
{"material": "AlN with Y on 8.33% of the cation sites, as a (0001) film at 0% biaxial strain", "series": ["AlN with 4 X on cation sites, in a cell of 48 formula units, as a film at 0% strain: the element X changes", "Wurtzites with 4 Y on cation sites, in a cell of 48 formula units, as a film at 0% strain: the host changes", "AlN with n Y on cation sites, in a cell of 48 formula units, as a film at 0% strain: the number n changes", "AlN with 4 Y on cation sites, in a cell of 48 formula units, as a film: the strain changes"], "method": "Plane-wave PAW DFT in our DFT code, with static nuclei, in a neutral periodic cell of 48 formula units, Al44Y4N48. Structures were searched with the learned potential PET-MAD, which also proposed the steps, and relaxed on r²SCAN+rVV10's forces at the k-point (¼, ¼, ¼). Values in r²SCAN, PBEsol and LDA are each relaxed again in that functional, on its own lattice, and HSE06's are single points on the r²SCAN+rVV10 structures. Energies, gaps and charges are taken on four k-points that include Γ, after a search for lower electronic states, which also tries spin in the main method, and in the others if the gap is narrow. A gap is between the last filled and the first empty level there, a defect's included. The smooth cutoff is centred at 570 eV, or 510 eV in HSE06. The film is a bulk cell with no surfaces, whose plane is held at this strain from the same composition's stress-free wurtzite phase (positive is tensile). Its height is free. The cations are in one fixed quasi-random arrangement. Coordinations are Hoppe's effective ones, with their weighted bond lengths. The dopants' and vacancies' sites aren't searched again in the reversed state, so it can differ in energy. Uniform reversal is a climbing elastic band on which the columns of atoms along c are held in step. The atoms are otherwise free. A barrier is its top over the starting state. That top wasn't tested for a second unstable direction, so a lower way may lie beside it. The polarisation is half the charge that a reversal moves along c, by Berry phases. Those phases, and the images' and the reversed state's energies, are at (¼, ¼, ¼). The steepest slope is the field along c at which the band's own path would run downhill throughout. Nothing is relaxed in a field, so it only estimates the intrinsic coercive field. Real films switch by nuclei and moving walls, at lower fields. The free path holds no atoms, and its barrier depends on the cell's size. It was searched with PET-MAD, on which its way between the saddles rests. The other methods have only the saddle that is highest in the main one.", "known_errors": ["The checks against measurements give mean differences, for r²SCAN+rVV10 unless another method is named. Our marks were set beforehand. A value's is in brackets, and changes between compositions or stresses have to be within 50% of their size, with 80% going the right way.", "The polarisation, against the remanent one of AlScN, AlBN, AlYN, AlGdN, GaScN and ZnMgO films: 7% off on 15 values (mark 10%); the changes are 37% off; 6 of 6 go the right way. This met our marks.", "The steepest slope of a uniform reversal's energy against its polarisation, in stress-free cells, against alloy films' coercive fields: 4.0 times as large on 9 values (mark 50%). This missed our marks. In clamped AlScN it's 6 times. Films switch by nuclei and moving walls.", "That slope's relative changes, against those of coercive fields: the changes are 39% off; 12 of 14 go the right way. This met our marks.", "Barriers have no measured values. Other dopants weren't checked, nor the effects of vacancies.", "VASP's r²SCAN+rVV10 differs by 1% on 6 barriers (of 228 meV per formula unit on average).", "In undoped crystals, on 24 barriers (of 409 meV per formula unit on average), the differences from the RPA are 3% for r²SCAN+rVV10, 4% for r²SCAN, 8% for PBEsol, 4% for LDA and 2% for HSE06.", "The free path is searched twice, the second time harder, and the lower sound one is kept. ", "Our DFT code warns that the Berry phases' mesh is coarse, but 2×2×4 k-points changed 7 polarisations by 0.2% at most.", "Another quasi-random arrangement of the dopants changed 12 uniform barriers by 4% on average, and 19 meV per formula unit at most."], "starting_state": {"r²SCAN+rVV10": {"a_A": 3.166, "c_A": 5.02, "c_over_a": 1.586, "mean_u": 0.3845, "least_and_most_buckling_of_a_column_A": [0.41, 0.64], "volume_per_cation_site_A3": 21.79, "by_element": {"Al": {"coordination": 4.0, "bond_A": 1.899, "bader_charge_e": 2.5}, "Y": {"coordination": 4.1, "bond_A": 2.191, "bader_charge_e": 1.97}, "N": {"coordination": 3.8, "bond_A": 1.906, "bader_charge_e": -2.45}}, "mean_stress_in_the_plane_GPa": 0.0}, "gap_eV": {"r²SCAN+rVV10": 4.18, "HSE06": 4.96}}, "uniform_reversal": {"by the layered hexagonal structure": {"motion": "Each buckled layer flattens, and buckles the other way.", "barrier_meV_per_formula_unit": {"r²SCAN+rVV10": 408.0, "r²SCAN": 412.1, "PBEsol": 366.5, "LDA": 374.9, "HSE06": 401.5}, "polarisation_uC_per_cm2": {"r²SCAN+rVV10": 126.9, "r²SCAN": 126.7, "PBEsol": 125.7, "LDA": 127.7}, "steepest_slope_as_a_field_there_and_back_MV_per_cm": {"r²SCAN+rVV10": [34.9, 34.8], "r²SCAN": [34.7, 34.6], "PBEsol": [31.8, 31.9], "LDA": [33.5, 33.5]}, "reversed_state's_energy_meV_per_formula_unit": {"r²SCAN+rVV10": 0.6, "r²SCAN": 0.6, "PBEsol": 0.4, "LDA": 0.5}, "r²SCAN+rVV10": {"anions'_mean_travel_against_the_cations_A": 1.159, "effective_charge_of_an_anion_over_that_travel_e": -2.98, "images": {"charge_switched_uC_per_cm2": [0.0, 7.6, 19.2, 37.5, 63.3, 94.1, 126.9, 159.5, 190.4, 216.3, 234.6, 246.3, 253.7], "energy_meV_per_formula_unit": [0.0, 18.8, 71.2, 157.5, 270.1, 369.3, 408.1, 369.7, 270.6, 157.7, 71.5, 19.1, 0.6], "largest_force_left_eV_per_A": 0.04}}, "top": {"r²SCAN+rVV10": {"a_A": 3.166, "c_A": 4.518, "c_over_a": 1.427, "mean_u": 0.5, "least_and_most_buckling_of_a_column_A": [-0.01, 0.01], "volume_per_cation_site_A3": 19.61, "by_element": {"Al": {"coordination": 3.5, "bond_A": 1.831, "bader_charge_e": 2.52}, "Y": {"coordination": 4.4, "bond_A": 2.144, "bader_charge_e": 1.93}, "N": {"coordination": 3.3, "bond_A": 1.836, "bader_charge_e": -2.47}}, "mean_stress_in_the_plane_GPa": -30.2}, "gap_eV": {"r²SCAN+rVV10": 3.11, "HSE06": 3.81}}}}, "lowest_free_path_found": {"search": "PET-MAD relaxed 10 paths, towards 1 reversed state. The one that was kept, by its r²SCAN+rVV10 top, began as the route by the layered hexagonal structure, taken by single columns. It has 22 high summits in PET-MAD, of which r²SCAN+rVV10 refined 1.", "barrier_meV_per_formula_unit": {"r²SCAN+rVV10": 74.8, "r²SCAN": 71.2, "PBEsol": 73.8, "LDA": 76.8, "HSE06": 71.7}, "r²SCAN+rVV10": {"barrier_eV_per_cell": 3.59, "barrier_over_the_lowest_uniform_one": 0.18, "columns_at_the_top": {"under a fifth of the way": 10, "on their way": 1, "over four fifths of the way": 13}}, "top": {"r²SCAN+rVV10": {"a_A": 3.166, "c_A": 5.104, "c_over_a": 1.612, "mean_u": 0.5143, "least_and_most_buckling_of_a_column_A": [-0.67, 0.68], "volume_per_cation_site_A3": 22.15, "by_element": {"Al": {"coordination": 3.9, "bond_A": 1.891, "bader_charge_e": 2.5}, "Y": {"coordination": 4.1, "bond_A": 2.199, "bader_charge_e": 1.99}, "N": {"coordination": 3.8, "bond_A": 1.898, "bader_charge_e": -2.45}}, "mean_stress_in_the_plane_GPa": -0.8}, "gap_eV": {"r²SCAN+rVV10": 3.91, "HSE06": 4.62}}}, "changes": {"from": "AlN with Y on 8.33% of the cation sites, stress-free", "the barrier to uniform reversal by the layered hexagonal structure, in meV per formula unit": {"r²SCAN+rVV10": 190.6, "r²SCAN": 185.7, "PBEsol": 187.9, "LDA": 196.7, "HSE06": 188.8, "methods_agree_on_the_sign": "yes"}, "the barrier on the lowest free path found, in meV per formula unit": {"r²SCAN+rVV10": 0.2, "r²SCAN": 0.2, "PBEsol": 0.4, "LDA": 0.3, "HSE06": 0.3, "methods_agree_on_the_sign": "too close to tell"}, "the polarisation that reverses by the layered hexagonal structure, in μC/cm²": {"r²SCAN+rVV10": 0.0, "r²SCAN": 0.0, "PBEsol": 0.0, "LDA": 0.0, "methods_agree_on_the_sign": "too close to tell"}}, "r²SCAN+rVV10_structure_at_the_top_by_the_layered_hexagonal_structure": {"cell_A": [[9.499, 0.0, 0.0], [0.0, 10.968, 0.0], [0.0, 0.0, 9.036]], "fractional_positions": {"Al": "0.9990 0.0026 0.9724; 0.1650 0.2512 0.9724; 0.0026 0.1680 0.2156; 0.1622 0.4178 0.2087; 0.9920 0.0030 0.4700; 0.1602 0.2512 0.4688; 0.0002 0.1684 0.7263; 0.1599 0.4161 0.7309; 0.9978 0.4999 0.9688; 0.1622 0.7504 0.9693; 0.0035 0.6654 0.2161; 0.1611 0.9144 0.2104; 0.9910 0.4993 0.4736; 0.1568 0.7509 0.4737; 0.9999 0.6640 0.7273; 0.1591 0.9164 0.7316; 0.3303 0.9991 0.9715; 0.5018 0.2439 0.9817; 0.3288 0.1685 0.2084; 0.5008 0.4098 0.2148; 0.5071 0.2445 0.4583; 0.3286 0.1623 0.7340; 0.3313 0.5018 0.9721; 0.4998 0.7527 0.9606; 0.3283 0.6719 0.2049; 0.4990 0.9229 0.2088; 0.5050 0.7534 0.4852; 0.3278 0.6755 0.7360; 0.5031 0.9196 0.7340; 0.6702 0.9991 0.9699; 0.8341 0.2481 0.9739; 0.6705 0.1636 0.2152; 0.8380 0.4099 0.2146; 0.6758 0.0001 0.4730; 0.8344 0.2486 0.4677; 0.6727 0.1590 0.7261; 0.8388 0.4132 0.7277; 0.6709 0.4982 0.9713; 0.8368 0.7522 0.9632; 0.8383 0.9221 0.2174; 0.6769 0.4977 0.4715; 0.8384 0.7528 0.4827; 0.6716 0.6706 0.7257; 0.8379 0.9182 0.7261", "Y": "0.3310 0.9974 0.4708; 0.5020 0.4088 0.7224; 0.3291 0.5056 0.4664; 0.6673 0.6698 0.2226", "N": "0.0012 0.0054 0.2136; 0.1651 0.2524 0.2118; 0.9995 0.1655 0.4734; 0.1420 0.4097 0.4659; 0.9996 0.0041 0.7288; 0.1670 0.2511 0.7294; 0.9999 0.1682 0.9686; 0.1649 0.4175 0.9751; 0.9968 0.5013 0.2138; 0.1639 0.7488 0.2114; 0.9986 0.6616 0.4775; 0.1384 0.9086 0.4678; 0.9986 0.4988 0.7286; 0.1604 0.7532 0.7315; 0.9980 0.6650 0.9660; 0.1633 0.9167 0.9747; 0.3290 0.0019 0.2102; 0.4999 0.2427 0.2127; 0.3317 0.1899 0.4686; 0.5223 0.4070 0.4592; 0.3280 0.9953 0.7326; 0.5018 0.2198 0.7258; 0.3308 0.1665 0.9736; 0.4990 0.4137 0.9772; 0.3337 0.5024 0.2090; 0.4789 0.7638 0.2138; 0.3316 0.6965 0.4756; 0.5252 0.9113 0.4773; 0.3127 0.5117 0.7308; 0.5010 0.7510 0.7319; 0.3321 0.6696 0.9667; 0.5004 0.9202 0.9652; 0.6687 0.9977 0.2127; 0.8367 0.2458 0.2209; 0.6713 0.1627 0.4642; 0.8344 0.4124 0.4712; 0.6725 0.9963 0.7304; 0.8322 0.2484 0.7208; 0.6703 0.1651 0.9771; 0.8358 0.4123 0.9709; 0.6699 0.4795 0.2108; 0.8571 0.7627 0.2249; 0.6691 0.6645 0.4833; 0.8346 0.9172 0.4745; 0.6884 0.5088 0.7308; 0.8378 0.7534 0.7205; 0.6688 0.6686 0.9639; 0.8358 0.9166 0.9693"}}, "run_times": ["one route's r²SCAN+rVV10 relaxations and elastic bands in our DFT code, with starts and steps from PET-MAD (96 atoms): 465 s on 8 vCPUs (AMD EPYC 9755).", "a search for paths with PET-MAD, and its r²SCAN+rVV10 saddles in our DFT code, 2 runs (96 atoms): 2,743 to 4,707 s each on 16 vCPUs (AMD EPYC 9755, Intel Xeon 6975P-C).", "r²SCAN+rVV10 single points in our DFT code, with a search for lower electronic states and Bader charges (96 atoms): 342 s on 8 vCPUs (AMD EPYC 9755).", "the phases, bands and saddle relaxed again in r²SCAN, in our DFT code, with steps from PET-MAD (96 atoms): 323 s on 8 vCPUs (AMD EPYC 9755).", "r²SCAN single points in our DFT code, with a search for lower electronic states (96 atoms): 159 s on 8 vCPUs (AMD EPYC 9755).", "the phases, bands and saddle relaxed again in PBEsol, in our DFT code, with steps from PET-MAD (96 atoms): 321 s on 8 vCPUs (AMD EPYC 9755).", "PBEsol single points in our DFT code, with a search for lower electronic states (96 atoms): 41 s on 8 vCPUs (AMD EPYC 9755).", "the phases, bands and saddle relaxed again in LDA, in our DFT code, with steps from PET-MAD (96 atoms): 253 s on 8 vCPUs (AMD EPYC 9755).", "LDA single points in our DFT code, with a search for lower electronic states (96 atoms): 39 s on 8 vCPUs (AMD EPYC 9755).", "HSE06 single points in our DFT code, with a search for lower electronic states (96 atoms): 29 s on one H100.", "r²SCAN+rVV10 single points in our DFT code, with a search for lower electronic states and Berry phases (96 atoms): 432 s on 8 vCPUs (AMD EPYC 9755).", "r²SCAN single points in our DFT code, with a search for lower electronic states and Berry phases (96 atoms): 289 s on 8 vCPUs (AMD EPYC 9755).", "PBEsol single points in our DFT code, with a search for lower electronic states and Berry phases (96 atoms): 78 s on 8 vCPUs (AMD EPYC 9755).", "LDA single points in our DFT code, with a search for lower electronic states and Berry phases (96 atoms): 59 s on 8 vCPUs (AMD EPYC 9755)."]}